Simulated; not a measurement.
{"formula": "K2HgSe2", "space_group": "C2/m", "property": "band gap", "method": {"name": "HSE06, without phonons or spin–orbit coupling, but for the values that name the coupling", "program": "dft", "known_error": "In our tests on 150 semiconductors to which it gave 1 to 4 eV, HSE06 missed the measured gap by 0.3 eV on average, and was up to about 1 eV too narrow in ionic ones."}, "notes": ["The change that spin–orbit coupling makes to the gap is from HSE06 made self-consistent with it.", "In our tests on 16 gaps under 4 eV, HSE06 with the coupling was 0.2 eV narrower than measured on average, and it can be 1 eV narrower in an ionic crystal.", "Coordinates of k are in the reciprocal axes of the conventional cell."], "caution": "The crystal's structure or ground state is in some doubt; see the notes after the results.", "structure": {"cell": {"a": 6.707, "b": 6.602, "c": 8.43, "beta": 106.36}, "sites": [["K", "4i", 0.282, 0, 0.6853], ["Hg", "2a", 0, 0, 0], ["Se", "4i", 0.2177, 0, 0.2835]], "relaxed_in": "r²SCAN+rVV10", "starting_structure": "a calculated one from the Alexandria database"}, "values": {"band_gap_eV": 2.62, "gap_type": "indirect", "valence_top_at": "zone-boundary point k = (0, 0, 0.5)", "conduction_bottom_at": "Γ", "least_direct_gap_eV": 2.75, "least_direct_gap_at": "Γ", "band_gap_with_spin_orbit_eV": 2.53, "least_direct_gap_with_spin_orbit_eV": 2.66}, "ground_state": {"method": "r²SCAN+rVV10", "program": "dft", "energy_above_hull_meV_per_atom": 22, "band_gap_eV": 2.01, "band_gap_with_spin_orbit_eV": 1.92, "magnetic_order": "none"}, "notes_on_the_results": {"notes": ["The remaining notes are on the crystal's structure and ground state.", "The crystal lies 22 meV per atom above another structure of this formula, one from our own calculations in space group Pbam."]}, "run_times": {"this_property": ["HSE06 single point with band energies (5 atoms, 48 k-points, bands at 2 k-points): 10 s on 16 vCPUs (Intel Xeon).", "HSE06 single point (5 atoms, 30 k-points): 8 s on 16 vCPUs (AMD EPYC).", "HSE06+SOC single point (5 atoms, 30 k-points): 23 s on 16 vCPUs (AMD EPYC).", "Together these used 11 vCPU-minutes."]}}